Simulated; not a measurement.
{"formula": "MgAl2O4", "space_group": "Fd-3m", "property": "a dopant's or impurity's charge states, levels and formation energy", "of": {"defect": "Ge on Mg's site"}, "series": ["Guests on Mg's site in MgAl2O4 (Fd-3m)", "Ge on Mg's site in different crystals"], "results": {"r²SCAN": {"method": {"name": "r²SCAN supercell at one k-point, searched from several starting structures in PBEsol, corrected for its size, and set against HSE06's band edges, with the energies of the states that are stable or nearly so from a larger supercell of 182 atoms", "program": "VASP 6.6.1 for the supercells and the alignment of the band edges, and our DFT code for the host's permittivities, gap in HSE06 and competing phases, with our own scripts for the search, the relaxations and the size correction", "known_error": "As it's run here, against 16 measured levels of s and p elements on a site (12 in Si or Ge), this method was 0.09 eV off on average, or 7% of the gap (34% at worst), where guessing mid-gap is 31% off. That passed our mark. It gave no value for 2 more. The tests of the method as it's run here weren't blind: the calculation, and our rules for which values count, were refined after results on those cases had been seen, though nothing was fitted to them. Formation energies were checked only for 8 interstitial 3d metals in Si, and were 0.43 eV (16%) from measured ones on average, and mostly too low.", "formation_energies": "They are VASP's, all lowered by 0.26 eV, which is our DFT code's difference from it on single points at a charge of +2, each with its own elements. That is because VASP's PAW files here are lighter. At a charge of 0 the shifted energy still lies about 0.23 eV below our DFT code's."}, "values": {"host_band_gap_in_HSE06_eV": 7.18, "stable_charges": [2, 0], "further_charges_may_be_stable": true, "transition_levels": [{"charges": "+2/0", "above_valence_band_eV": 4.52, "below_conduction_band_eV": 2.66}], "formation_energy_with_fermi_level_at_valence_band_top_eV": {"+2": -6.52, "+1": -1.91, "0": 2.52}, "formation_energy_with_fermi_level_in_mid_gap_eV": 0.66, "growth_for_these_energies": {"favours_the_defect": "most", "chemical_potentials_from_elements_at_0_K_eV": {"Ge": 0.0, "Mg": -3.47}, "in_equilibrium_with": ["elemental Ge", "solid Al₂GeO₅ (structure by analogy)", "solid Al₂O₃ from the Materials Project"]}, "capture_of_a_carrier": {"charge_before": 0, "captures": "hole", "zero_phonon_line_eV": 4.44, "relaxation_energy_eV": 1.4, "mean_phonon_energy_meV": 78, "huang_rhys_factor": 18.0, "classical_barrier_to_nonradiative_capture_eV": 1.65, "emission_peak_if_radiative_eV": 3.04, "emission_width_at_300_K_eV": 0.81}}, "bader_charges": {"method": "Bader's partition of r²SCAN's density in our DFT code, on VASP's structures and spins, in units of e. They are usually much smaller than formal charges.", "by_the_cell's_charge": {"+2": {"guest": 2.47, "atom_that_it_replaces": 1.75, "nearest_neighbours": [{"element": "O", "count": 4, "mean_charge": -1.52, "in_the_perfect_crystal": -1.73}]}, "0": {"guest": 1.37, "atom_that_it_replaces": 1.75, "nearest_neighbours": [{"element": "O", "count": 4, "mean_charge": -1.64, "in_the_perfect_crystal": -1.73}]}}}, "second_code": {"method": "Our DFT code repeated the stable states in r²SCAN as single points on VASP's structures and spins, with its own PAW files and its own energies of the elements. It then searched each for a lower electronic state, with the spin free and the atoms held. The structures, the band edges, any change in a larger supercell and any hydrogen-like estimate are taken from the first calculation, so those aren't checked.", "levels_above_valence_band": {"(+2/0)": {"VASP_eV": 4.52, "dft_eV": 4.64, "difference_as_percent_of_the_gap": 1.6}}, "formation_energy_from_the_elements_in_mid_gap": {"VASP_eV": 4.39, "dft_eV": 4.12, "difference_as_percent": -6.0}, "search_by_charge": {"+2": "It found no state more than 0.05 eV lower.", "0": "It found no state more than 0.05 eV lower."}}, "g0w0": {"method": "Our DFT code ran G₀W₀ from r²SCAN, without spin–orbit coupling, on the host's own cell, with a k-mesh of 3×3×3, and on the defect's closed shells, with the supercell's 84 sites and one k-point. A closed shell's quasiparticle gives the level with the atoms held, and our own code corrects that for the cell's size, taking its charge as a point. VASP's energy of the relaxation that follows is added where an electron leaves, and subtracted where one arrives. A level that takes several electrons at once is the mean of its steps. These levels weren't converged in the cell's size or checked against measurements, and a d or f level can depend strongly on the functional from which G₀W₀ starts.", "host's_gap_eV": 8.76, "levels": {"(+2/0)": {"r²SCAN's_level_as_percent_of_HSE06's_gap": 63, "G₀W₀'s_level_above_its_valence_band_eV": 5.36, "as_percent_of_its_gap": 61, "steps": [{"from_charge": 2, "to_charge": 1, "G₀W₀'s_level_with_the_atoms_held_eV": 7.36, "r²SCAN's_relaxation_energy_eV": 1.77, "change_in_a_larger_supercell_eV": -0.01}, {"from_charge": 0, "to_charge": 1, "G₀W₀'s_level_with_the_atoms_held_eV": 3.79, "r²SCAN's_relaxation_energy_eV": 1.4, "change_in_a_larger_supercell_eV": -0.04}]}}}}, "HSE06": {"method": {"name": "HSE06 supercell at one k-point, with the atoms relaxed from where r²SCAN left them after a search in PBEsol, and corrected for its size, with r²SCAN's changes of energy in a larger supercell of 182 atoms", "program": "Our DFT code, after the semilocal runs in VASP 6.6.1, with our own scripts for the search, the relaxations and the size correction", "known_error": "As it's run here, against 18 measured levels of s and p elements on a site (13 in Si or Ge), this method was 0.08 eV off on average, or 9% of the gap (36% at worst), and mostly too high, where guessing mid-gap is 32% off. That passed our mark. The tests of the method as it's run here weren't blind: the calculation, and our rules for which values count, were refined after results on those cases had been seen, though nothing was fitted to them."}, "values": {"host_band_gap_eV": 7.18, "stable_charges": [2, 0], "further_charges_may_be_stable": true, "transition_levels": [{"charges": "+2/0", "above_valence_band_eV": 4.6, "below_conduction_band_eV": 2.58}]}}, "DD-RSH-CAM": {"method": {"name": "DD-RSH-CAM supercell at one k-point, with the atoms relaxed from where r²SCAN left them after a search in PBEsol, and corrected for its size, with r²SCAN's changes of energy in a larger supercell of 182 atoms", "program": "Our DFT code, after the semilocal runs in VASP 6.6.1, with our own scripts for the search, the relaxations and the size correction", "known_error": "As it's run here, against 16 measured levels of s and p elements on a site (13 in Si or Ge), this method was 0.10 eV off on average, or 10% of the gap (42% at worst), and mostly too high, where guessing mid-gap is 31% off. That passed our mark. It gave no value for 2 more. The tests of the method as it's run here weren't blind: the calculation, and our rules for which values count, were refined after results on those cases had been seen, though nothing was fitted to them."}, "values": {"host_band_gap_eV": 9.23, "stable_charges": [2, 0], "further_charges_may_be_stable": true, "transition_levels": [{"charges": "+2/0", "above_valence_band_eV": 6.24, "below_conduction_band_eV": 3.0}]}}}, "agreement": "The functionals r²SCAN, HSE06 and DD-RSH-CAM agree that this defect can turn positive (a donor level), and that it is stable at a charge of +2 and 0. A level counts here however deep it is, and needn't dope the crystal. Further charges may be stable in each. The one level that can be compared is (+2/0): r²SCAN, HSE06 and DD-RSH-CAM put it 63%, 64% and 68% of the way up their gaps, and differ by 5% of the gap. These results aren't independent: the hybrids start from r²SCAN's structures and spins, or from each other's, and try no other charge, and r²SCAN takes HSE06's band edges.", "formation_energy_from_the_elements_in_mid_gap": {"about": "The guest comes from its element at 0 K, and any atom that it replaces returns to its own, so no compound limits their chemical potentials. The Fermi level is in the middle of HSE06's gap, and each method has its own lowest charge there. The elements have r²SCAN's structures and magnetic orders in each method, but for weak moments and moves worth under 0.05 eV, and any change that r²SCAN found in a larger supercell is added in each. Unless it's noted otherwise, the r²SCAN and rev-vdW-DF2 values are VASP's, shifted by our DFT code's difference from it on single points in r²SCAN. The HSE06 value comes from the same code and supercells as its levels, with no dispersion forces. The rev-vdW-DF2 value comes from single points in VASP on r²SCAN's structures and spins, at each charge within 0.5 eV of the lowest in r²SCAN. HSE06's and rev-vdW-DF2's formation energies haven't been checked against measurements. The shift of VASP's values is 0.26 eV downwards.", "r²SCAN": {"program": "VASP, shifted towards our DFT code", "charge": 2, "energy_eV": 4.12}, "HSE06": {"program": "our DFT code", "charge": 2, "energy_eV": 4.06, "by_charge_with_fermi_level_at_valence_band_top_eV": {"+2": -3.12, "0": 6.09}}, "rev-vdW-DF2": {"program": "VASP, shifted towards our DFT code", "charge": 2, "energy_eV": 4.12}, "agreement": {"on_the_sign": "they agree", "spread_eV": 0.06, "spread_as_percent_of_the_mean_size": 1}}, "explaining_quantities": {"about": "These are for the first supercell, and the charges that came out stable, except those whose energy is only an estimate. Each functional relaxes from the last one's structure, and stops once it's predicted to gain under 8 meV more (16 in r²SCAN, after its first step), so distances may be a few hundredths of an Å off its own minimum, or still the last one's. One k-point can split bonds that should be equal, by as much as 6% for a soft centre in a narrow gap, and so a splitting of that size doesn't show a real distortion. A guest's move off its site may be false too. Orbitals are Kohn–Sham ones at the supercell's one k-point, which misses the band edges, and count from that functional's own valence-band top with no correction for the cell's charge, so they aren't transition levels. The nearest atoms needn't all be bonded.", "host_band_edges_on_r²SCAN's_structure_with_the_mean_potentials_aligned": {"r²SCAN": {"valence_band_top_eV": 0.0, "conduction_band_bottom_eV": 6.2}, "HSE06": {"valence_band_top_eV": -0.86, "conduction_band_bottom_eV": 6.32}}, "host_static_permittivity_in_r²SCAN_principal_values": [8.0, 8.0, 8.0], "r²SCAN": {"moments_and_shares": "within VASP's atomic spheres", "nearest_atoms_of_the_replaced_atom_Å": {"O": [1.94, 1.94, 1.94, 1.94]}, "by_charge": {"+2": {"nearest_atoms_Å": {"O": [1.78, 1.79, 1.79, 1.79]}, "guest_off_its_site_Å": 0.0, "largest_move_of_a_host_atom_Å": 0.16, "the_cell's_moment_μB": 0, "highest_filled_orbital": {"eV": -0.07, "percent_on_the_guest": 0}, "lowest_empty_orbital": {"eV": 5.4, "percent_on_the_guest": 31}}, "0": {"no_atom_moved_in_this_functional": true, "nearest_atoms_Å": {"O": [2.06, 2.06, 2.07, 2.08]}, "guest_off_its_site_Å": 0.02, "largest_move_of_a_host_atom_Å": 0.16, "the_cell's_moment_μB": 0, "highest_filled_orbital": {"eV": 3.35, "percent_on_the_guest": 33}, "lowest_empty_orbital": {"eV": 6.88, "percent_on_the_guest": 26}}}}, "HSE06": {"moments_and_shares": "Hirshfeld's and Voronoi's, in our DFT code", "nearest_atoms_of_the_replaced_atom_Å": {"O": [1.94, 1.94, 1.94, 1.94]}, "by_charge": {"+2": {"nearest_atoms_Å": {"O": [1.77, 1.77, 1.77, 1.77]}, "guest_off_its_site_Å": 0.0, "largest_move_of_a_host_atom_Å": 0.17, "the_cell's_moment_μB": 0, "highest_filled_orbital": {"eV": -0.08, "percent_on_the_guest": 0}, "lowest_empty_orbital": {"eV": 6.86, "percent_on_the_guest": 24}}, "0": {"nearest_atoms_Å": {"O": [2.06, 2.07, 2.07, 2.08]}, "guest_off_its_site_Å": 0.02, "largest_move_of_a_host_atom_Å": 0.15, "the_cell's_moment_μB": 0, "highest_filled_orbital": {"eV": 3.59, "percent_on_the_guest": 32}, "lowest_empty_orbital": {"eV": 7.9, "percent_on_the_guest": 16}}}}, "DD-RSH-CAM": {"moments_and_shares": "Hirshfeld's and Voronoi's, in our DFT code", "nearest_atoms_of_the_replaced_atom_Å": {"O": [1.95, 1.95, 1.95, 1.95]}, "by_charge": {"+2": {"nearest_atoms_Å": {"O": [1.76, 1.76, 1.77, 1.76]}, "guest_off_its_site_Å": 0.0, "largest_move_of_a_host_atom_Å": 0.19, "the_cell's_moment_μB": 0, "highest_filled_orbital": {"eV": -0.09, "percent_on_the_guest": 0}, "lowest_empty_orbital": {"eV": 9.32, "percent_on_the_guest": 18}}, "0": {"nearest_atoms_Å": {"O": [2.06, 2.07, 2.07, 2.09]}, "guest_off_its_site_Å": 0.01, "largest_move_of_a_host_atom_Å": 0.15, "the_cell's_moment_μB": 0, "highest_filled_orbital": {"eV": 4.07, "percent_on_the_guest": 35}, "lowest_empty_orbital": {"eV": 10.01, "percent_on_the_guest": 16}}}}}, "structure": {"host": {"relaxed_in": "r²SCAN", "relaxed_by": "our DFT code", "origin_choice": 2, "cell": {"a": 8.085}, "sites": [["Mg", "8a", 0.125, 0.125, 0.125], ["Al", "16d", 0.5, 0.5, 0.5], ["O", "32e", 0.2636, 0.2636, 0.2636]], "starting_structure": "a measured one from the Crystallography Open Database"}, "defect_in_r²SCAN": {"supercell_vectors_Å": [[-8.085, -4.042, 4.042], [-4.042, 4.042, 8.085], [-4.042, 8.085, -4.042]], "the_16_nearest_atoms_from_the_guest_by_charge_Å": {"+2": [["O", -1.03, 1.03, -1.03], ["O", -1.02, -1.04, 1.03], ["O", 1.03, 1.03, 1.03], ["O", 1.03, -1.04, -1.02], ["O", -3.13, 0.89, 0.9], ["O", 0.9, 0.89, -3.13], ["O", -3.13, -0.9, -0.89], ["O", 3.14, -0.89, 0.89], ["O", 0.89, -0.89, 3.14], ["O", -0.89, -0.9, -3.13], ["O", -0.9, 3.14, 0.89], ["O", 0.89, 3.14, -0.9], ["Al", -1.0, 0.99, -3.08], ["Al", -3.08, 0.99, -1.0], ["Al", -3.08, -1.0, 1.0], ["Al", 1.0, -1.0, -3.08]], "0": [["O", 1.18, 1.22, 1.17], ["O", 1.2, -1.16, -1.21], ["O", -1.17, 1.22, -1.19], ["O", -1.22, -1.18, 1.21], ["O", 0.89, -3.12, 0.89], ["Al", 1.02, -3.04, -1.03], ["O", -0.9, -3.11, -0.9], ["Al", -1.03, -3.04, 1.02], ["O", 0.89, -0.88, 3.13], ["Al", 1.02, 1.04, 3.05], ["O", -0.9, 0.91, 3.13], ["O", 3.14, -0.88, 0.89], ["Al", -1.03, -1.01, 3.06], ["O", -3.15, -0.88, -0.9], ["Al", 3.07, -1.01, -1.03], ["Al", -3.06, 1.04, -1.03]]}}}, "notes": {"on all the methods": ["Charges from +2 to 0 were calculated, in a supercell of 84 atoms whose images lie 9.9 Å apart. There, at one mean-value k-point, away from Γ, VASP relaxed 22 defect structures with PBEsol, and then, with r²SCAN, the best at each charge that the defect held. A relaxation stops, often at its first step in the second functional, once it is predicted to gain under 4 meV more in the first or 8 meV in the second (16 after its first step), and that gain is counted. One that runs out of steps may have up to 50 meV left. The size correction (after Kumagai and Oba) uses a static permittivity of 8.0. Of the structures in PBEsol, 12 began from random distortions, at charges of +2, +1 and 0. Where PBEsol left other forms near the best there, the lowest few were relaxed in r²SCAN too. That stage found no clearly lower state that is counted.", "No run was made at a negative charge, since the search stops where PBEsol shows no level of the defect's own for more electrons, so such a state isn't ruled out.", "Only the nearest neighbours are listed, so longer bonds may be left out.", "Every value leaves out spin–orbit coupling, which in r²SCAN hardly changes the host's gap.", "The host was relaxed with its symmetry kept. On a coarser k-mesh that both codes took, VASP's gap with the supercell's PAW files differs from our DFT code's in HSE06 by −0.018 eV (−0.3%), and in DD-RSH-CAM by −0.079 eV (−0.9%). The conduction-band bottom is set by our DFT code's gap, so depths below it from VASP's cells would change by as much against VASP's own.", "DD-RSH-CAM's share of exact exchange comes from the electronic permittivity in r²SCAN, and wasn't made self-consistent. Fitted to the screening in the random-phase approximation on r²SCAN's bands, its inverse range is 1.50 Å⁻¹.", "The search can still miss a lower structure. In 91 settled defects of a random sample, twelve further random starting structures at each charge that they held lowered the least energy at some Fermi level by over 0.1 eV in 11, in r²SCAN's first supercell. The median of those falls was 0.4 eV (17% of the gap), and the largest 1.9 eV. Counting unstable charges too, 27 of 424 states fell by over 0.1 eV. This record's values include no such further random structures.", "To scale any error here, 0.1 eV is 1.4% of this crystal's gap in HSE06. The tests and other runs of ours that the methods' notes cite mostly used earlier builds of the programs."], "on r²SCAN": ["Aligned by the mean electrostatic potential, HSE06's valence-band top lies 0.86 eV below r²SCAN's, and its conduction-band bottom 0.11 eV above r²SCAN's, whose gap is 6.20 eV with the supercell's settings. Unless it is said below, a deep level stays put while those edges move, so its depth changes by that edge's shift.", "With r²SCAN, VASP also relaxed the states that are stable or nearly so in a larger supercell, of 182 atoms whose images lie 12.8 Å apart, and corrected them likewise. That changed their energies by +0.02 eV at +2, +0.02 eV at +1 and −0.03 eV at 0. The results include those changes, while the structures and the relaxation that follows a capture are the first cell's. Any other charge takes the change of the nearest one that was repeated. Counting from the valence-band top, the first cell alone gave (+2/0) at 4.55 eV.", "The level (+2/0) takes more than one electron at once, but there the charge +1 lies 0.09 eV higher, so near that a negative U isn't shown.", "At a charge of +2, it has 4 O at 1.79 Å, where Mg had 4 O at 1.94 Å. At a charge of 0, it has 4 O at 2.07 Å, where Mg had 4 O at 1.94 Å.", "At a charge of 0 the defect can capture a hole from the valence-band top, which frees 4.44 eV. The atoms then move, by 1.4 amu^½ Å in mass-weighted distance, and give 1.40 eV to phonons, so the emission peaks at 3.04 eV. Of that relaxation, 0.45 eV is the correction for the cell's size, mostly for the ions' polarisation beyond it. The motion and its forces are only those within the cell. By the forces that set off that motion, the phonons' mean energy is 78 meV, and so the Huang–Rhys factor is 18. That makes the band 0.78 eV wide at half its height in the cold, and 0.81 eV at 300 K. The two states' parabolas cross 1.7 eV up, which is the classical barrier to capture without light. Any error in HSE06's gap passes into these energies. This capture is at the level (+1/0), 4.44 eV above the valence-band top and 2.75 eV below the conduction-band bottom. That isn't among the levels above, since the state at a charge of +1 misses being stable by 0.09 eV where it comes nearest. In that state, with one unpaired electron and 94% of the atoms' spin on one Ge and four O, it has 4 O at 1.94 Å, where Mg had 4 O at 1.94 Å. Stiff modes rule the phonons' mean energy, so the Huang–Rhys factor is a lower bound. The hole is taken from its band's edge, though by this method it first traps itself in this crystal, by 0.67 eV, which would lower the zero-phonon line by as much. In our tests of an earlier version of this method in GaN, emission peaks were 0.15 to 0.9 eV too low, or 4 to 26% of its gap.", "O₂ is taken as no richer than at 1000 K and 1 bar, and all else is at 0 K. With the Fermi level less than 3.26 eV above the valence-band top its energy is below zero, so it would form until it had pushed the Fermi level back.", "HSE06 often makes so wide a gap too narrow, by a few tenths of an eV or, in the widest, by over 2 eV, so levels may lie further from one edge or both than is given, and one just inside the true gap may be missed. The edges' error also passes into the formation energies of charged states, and of those with a shallow or localised carrier.", "The chemical potentials rest on energies at 0 K in r²SCAN, by our DFT code, of the elements, the host and any competing phases, each relaxed within its symmetry and searched for lower magnetic states in small cells. Those phases were picked from lists of known and predicted crystals by earlier calculations and learned potentials' estimates, so one may have been missed. Unmeasured cells that seem to be only the host with a little of the guest weren't counted.", "The potentials depend on a compound of which our lists have no measured structure. If it isn't really so stable, the defect would usually cost less."], "on HSE06": ["Our DFT code then relaxed the perfect cell and three of the defect's structures in HSE06, on the same lattice. The perfect cell's atoms hardly moved. The valence-band top and the gap of 7.18 eV are HSE06's by our DFT code for the crystal's own cell, whose atoms were relaxed likewise, but on a k-mesh and with its symmetry kept. That hardly changed the gap.", "At each structure's end our DFT code searched for a lower electronic state, with the net spin free. The atoms were held in that search, so it can miss a state that is lower only once they have moved. For the states that count it found none more than 0.03 eV lower.", "With r²SCAN, VASP also relaxed the states that are stable or nearly so in a larger supercell, of 182 atoms whose images lie 12.8 Å apart, and corrected them likewise. That changed their energies by +0.02 eV at +2, +0.02 eV at +1 and −0.03 eV at 0. HSE06 wasn't run in that cell, and its energies at those charges are given the same changes. Any other charge takes the change of the nearest one that was repeated.", "As the Fermi level rises through the gap, the defect's charge goes from +2 to 0. (+2/0) lies 4.60 eV above the valence-band top and 2.58 eV below the conduction-band bottom. It takes more than one electron at once (negative U), and there the charge +1 lies 0.24 eV higher. No negative state was found to be stable in the gap.", "Counting from the valence-band top, the study from r²SCAN's energies, in the same gap, has (+2/0) at 4.52 eV.", "At a charge of +2, it has 4 O at 1.77 Å, where Mg had 4 O at 1.94 Å. At a charge of 0, it has 4 O at 2.07 Å, where Mg had 4 O at 1.94 Å.", "The defect's own relaxation in HSE06 gained 0.01 eV at +2, 0.01 eV at +1 and 0.01 eV at 0.", "The following capture's numbers are only for information, and aren't settled, since one of its two states isn't counted as stable. At a charge of 0 the defect can capture a hole from the valence-band top, which frees 4.37 eV. The atoms then move, by 1.5 amu^½ Å in mass-weighted distance, and give 1.55 eV to phonons, so the emission peaks at 2.82 eV. Of that relaxation, 0.46 eV is the correction for the cell's size, mostly for the ions' polarisation beyond it. The motion and its forces are only those within the cell. By the forces that set off that motion, the phonons' mean energy is 78 meV, and so the Huang–Rhys factor is 20. That makes the band 0.82 eV wide at half its height in the cold, and 0.86 eV at 300 K. The two states' parabolas cross 1.3 eV up, which is the classical barrier to capture without light. Any error in HSE06's gap passes into these energies. This capture is at the level (+1/0), 4.37 eV above the valence-band top and 2.81 eV below the conduction-band bottom. That isn't among the levels above, since the state at a charge of +1 misses being stable by 0.24 eV where it comes nearest. In that state, with one unpaired electron and 86% of the atoms' spin on one Ge and four O, it has 4 O at 1.92 Å, where Mg had 4 O at 1.94 Å.", "HSE06 often makes so wide a gap too narrow, by a few tenths of an eV or, in the widest, by over 2 eV, so levels may lie further from one edge or both than is given, and one just inside the true gap may be missed."], "on DD-RSH-CAM": ["Our DFT code then relaxed the perfect cell and three of the defect's structures in DD-RSH-CAM, on the same lattice. The perfect cell's atoms moved by up to 0.01 Å, which gained 0.05 eV, and the defect's structures were given the same moves beforehand. The valence-band top and the gap of 9.24 eV are DD-RSH-CAM's by our DFT code for the crystal's own cell, whose atoms were relaxed likewise, but on a k-mesh and with its symmetry kept. That narrowed the gap by 0.02 eV. DD-RSH-CAM's share of exact exchange falls from 100% at short range to 34% at long range, which is the inverse of the crystal's electronic permittivity, and is half way between at 0.3 Å.", "At each structure's end our DFT code searched for a lower electronic state, with the net spin free. The atoms were held in that search, so it can miss a state that is lower only once they have moved. For the states that count it found none more than 0.03 eV lower.", "With r²SCAN, VASP also relaxed the states that are stable or nearly so in a larger supercell, of 182 atoms whose images lie 12.8 Å apart, and corrected them likewise. That changed their energies by +0.02 eV at +2, +0.02 eV at +1 and −0.03 eV at 0. DD-RSH-CAM wasn't run in that cell, and its energies at those charges are given the same changes. Any other charge takes the change of the nearest one that was repeated.", "As the Fermi level rises through the gap, the defect's charge goes from +2 to 0. (+2/0) lies 6.24 eV above the valence-band top and 3.00 eV below the conduction-band bottom. It takes more than one electron at once (negative U), and there the charge +1 lies 0.35 eV higher. No negative state was found to be stable in the gap.", "Counting from the valence-band top, the study from r²SCAN's energies, in HSE06's gap of 7.2 eV, has (+2/0) at 4.52 eV. That puts (+2/0) 2.66 eV below HSE06's conduction-band bottom.", "At a charge of +2, it has 4 O at 1.76 Å, where Mg had 4 O at 1.95 Å. At a charge of 0, it has 4 O at 2.07 Å, where Mg had 4 O at 1.95 Å.", "The defect's own relaxation in DD-RSH-CAM gained 0.06 eV at +2, 0.03 eV at +1 and 0.01 eV at 0.", "The following capture's numbers are only for information, and aren't settled, since one of its two states isn't counted as stable. At a charge of 0 the defect can capture a hole from the valence-band top, which frees 5.88 eV. The atoms then move, by 1.7 amu^½ Å in mass-weighted distance, and give 1.70 eV to phonons, so the emission peaks at 4.19 eV. Of that relaxation, 0.49 eV is the correction for the cell's size, mostly for the ions' polarisation beyond it. The motion and its forces are only those within the cell. By the forces that set off that motion, the phonons' mean energy is 78 meV, and so the Huang–Rhys factor is 22. That makes the band 0.86 eV wide at half its height in the cold, and 0.90 eV at 300 K. The two states' parabolas cross 2.6 eV up, which is the classical barrier to capture without light. Any error in DD-RSH-CAM's gap passes into these energies. This capture is at the level (+1/0), 5.88 eV above the valence-band top and 3.35 eV below the conduction-band bottom. That isn't among the levels above, since the state at a charge of +1 misses being stable by 0.35 eV where it comes nearest. In that state, with one unpaired electron and 88% of the atoms' spin on one Ge and four O, it has 4 O at 1.92 Å, where Mg had 4 O at 1.95 Å.", "In our tests on oxides of Zn, Cd or main-group metals, DD-RSH-CAM's gap was usually wider than the measured one, in nine of them by 0.7 eV on average. So this gap may be too wide, and levels may lie nearer one edge or both than is given."]}, "run_times": ["HSE06 single point, with a search for lower states, in our DFT code, 2 runs (84 atoms): 163 to 188 s each on 8 vCPUs (AMD EPYC).", "HSE06 relaxation, with a search for lower states, in our DFT code, 4 runs (84 atoms): 75 to 587 s each on 8 vCPUs (AMD EPYC, Intel Xeon).", "HSE06 band edges of the host in our DFT code (14 atoms): 12 s on 16 vCPUs (AMD EPYC).", "HSE06 relaxation of the host's own cell in our DFT code (14 atoms): 20 s on 8 vCPUs (AMD EPYC).", "HSE06 band edges of the host in our DFT code (14 atoms): 80 s on 8 vCPUs (Intel Xeon).", "DD-RSH-CAM single point, with a search for lower states, in our DFT code, 2 runs (84 atoms): 335 to 1,007 s each on 8 vCPUs (AMD EPYC, Intel Xeon).", "DD-RSH-CAM relaxation, with a search for lower states, in our DFT code, 4 runs (84 atoms): 305 to 823 s each on 8 vCPUs (AMD EPYC).", "DD-RSH-CAM band edges of the host in our DFT code (14 atoms): 18 s on 16 vCPUs (AMD EPYC).", "DD-RSH-CAM relaxation of the host's own cell in our DFT code (14 atoms): 108 s on 8 vCPUs (Intel Xeon).", "DD-RSH-CAM band edges of the host in our DFT code (14 atoms): 52 s on 8 vCPUs (AMD EPYC).", "HSE06 single point of a reference in our DFT code, 2 runs (2 atoms): 20 to 24 s each on 8 vCPUs (AMD EPYC).", "r²SCAN single point, with a search for lower states, in our DFT code, 3 runs (84 atoms): 30 to 34 s each on 8 vCPUs (AMD EPYC).", "r²SCAN single point of a reference in our DFT code, 2 runs (2 atoms): 4 s each on 8 vCPUs (AMD EPYC).", "G₀W₀ of the host in our DFT code (14 atoms): 7 s on 16 vCPUs (AMD EPYC).", "G₀W₀ of a doped supercell in our DFT code, 2 runs (84 atoms): 124 to 153 s each on 16 vCPUs (AMD EPYC)."]}